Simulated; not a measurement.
{"formula": "BaSi6ON8", "space_group": "Imm2", "property": "point defect", "of": {"defect": "interstitial H"}, "method": {"name": "r²SCAN supercell at one k-point, searched from several starting structures in PBEsol, corrected for its size, and set against HSE06's band edges", "program": "VASP 6.6.1, with our DFT code for the band edges and the permittivity, and pydefect 0.10.1 for the correction", "known_error": "Hydrogen's levels were 0.07 eV from measured ones on average in eight semiconductors, though in wide gaps it came out deep where a shallow state is also seen; formation energies were 0.5 eV off for Schottky and Frenkel pairs, nearly all in halides, and a like calculation of neutral oxygen vacancies was 0.8 eV off."}, "notes": ["Charges from +1 to −1 were calculated, in a supercell of 64 atoms whose images lie 9.5 Å apart. There, at one mean-value k-point, away from Γ, VASP relaxed eleven defect structures with PBEsol, and then, with r²SCAN, the best at each charge that the defect held. A relaxation stops, often at its first step in the second functional, once it is predicted to gain under 4 meV more in the first or 8 meV in the second, and that gain is counted. One that runs out of steps may have up to 50 meV left. The size correction (after Kumagai and Oba) uses a static permittivity of 11.3 to 11.9 by axis.", "Only its likeliest places were calculated, so a lower one may have been missed. Only the nearest neighbours are listed, so longer bonds may be left out. HSE06 often makes so wide a gap too narrow, by a few tenths of an eV or, in the widest, by over 2 eV, so levels may lie further from one edge or both than is given, and one just inside the true gap may be missed. The edges' error also passes into the formation energies of charged states, and of those with a shallow or localised carrier.", "The remaining notes are on the crystal's structure and ground state.", "The gap in r²SCAN is typically 20 to 30% too narrow, by our tests."], "structure": {"cell": {"a": 8.12, "b": 9.717, "c": 4.841}, "sites": [["Ba", "2a", 0, 0, 0], ["Si", "4d", 0, 0.339, 0.4615], ["Si", "8e", 0.1959, 0.3406, 0.9653], ["O", "2b", 0, 0.5, 0.379], ["N", "4c", 0.2282, 0, 0.4356], ["N", "4d", 0, 0.3121, 0.8111], ["N", "8e", 0.1747, 0.2776, 0.3037]], "relaxed_in": "r²SCAN", "starting_structure": "a calculated one from the Materials Project"}, "values": {"host_band_gap_eV": 5.62, "stable_charges": [1, -1], "transition_levels": [{"charges": "+1/-1", "above_valence_band_eV": 3.1, "below_conduction_band_eV": 2.52}], "formation_energy_with_fermi_level_at_valence_band_top_eV": {"+1": -1.1, "-1": 5.09}, "formation_energy_with_fermi_level_in_mid_gap_eV": 1.71, "growth_for_these_energies": {"favours_the_defect": "most", "chemical_potentials_from_elements_at_0_K_eV": {"H": -0.71}, "in_equilibrium_with": ["H₂ gas at 1000 K and 1 bar"]}}, "ground_state": {"method": "r²SCAN", "program": "our DFT code", "energy_above_hull_meV_per_atom": 0, "magnetic_order": "none"}, "notes_on_the_results": {"notes": ["Aligned by the mean electrostatic potential, HSE06's valence-band top lies 0.66 eV below r²SCAN's, and its conduction-band bottom 0.19 eV above r²SCAN's, whose gap is 4.77 eV with the supercell's settings. Unless it is said below, a deep level stays put while those edges move, so its depth changes by that edge's shift.", "The level (+1/−1) takes more than one electron at once (negative U), and there the charge 0 lies 1.14 eV higher.", "At a charge of +1, it has 1 N at 1.03 Å. At a charge of −1, it has 1 Si at 1.59 Å.", "With the Fermi level at the valence-band top, the formation energy is 3.13 eV at a charge of 0. By these runs that charge is never stable.", "H₂ is taken as no richer than at 1000 K and 1 bar, and all else is at 0 K. Steam and hydrogen's other gaseous compounds are counted only as solids at 0 K, so in a crystal that hydrogen reduces easily the true formation energy is higher. With the Fermi level less than 1.10 eV above the valence-band top, or less than 0.53 eV below the conduction-band bottom, its energy is below zero, so it would form until it had pushed the Fermi level back."]}, "run_times": {"this_property": ["Our DFT code, r²SCAN single point (16 atoms, 45 k-points): 7 s on 4 vCPUs (AMD EPYC).", "Our DFT code, HSE06 single point with band energies (16 atoms, 32 k-points, bands at 3 k-points): 35 s on 16 vCPUs (AMD EPYC).", "Our DFT code, r²SCAN single point with band energies (16 atoms, 108 k-points, bands at 4 k-points): 18 s on 4 vCPUs (AMD EPYC).", "Our DFT code, r²SCAN DFPT Γ-point phonons, permittivity and Born charges with their ground state (16 atoms, 45 k-points, further k-points of its own for the field's response): 31 s on 16 vCPUs (AMD EPYC).", "pydefect, finite-size charge corrections, 11 runs: 2 to 3 s each on 4 vCPUs (AMD EPYC), summing to 24 s.", "Its runs, timed or not, include those on the perfect crystal, and any on an element, but not those behind its hull of competing phases."]}}